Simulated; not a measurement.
{"formula": "Y3Ir7Zn2", "space_group": "R-3m", "property": "orbital make-up of the electronic states", "method": {"name": "r²SCAN, with Löwdin's projections of the states", "program": "our DFT code", "known_error": "In our tests on 61 crystals, our DFT code and VASP agreed within 0.05 eV on a centre and 1 point on a share nine times in ten, but another choice of orbitals often changes a share by 10 to 60% of itself, and typically moves a centre by 0.1 eV, or by 0.3 for an early metal's d and 0.7 for a metal's p."}, "notes": ["Our DFT code projects the states on free atoms' orbitals, made orthogonal by Löwdin's method, and our own script averages over energy, so counts and shares are approximate.", "A shell's centre is the mean energy of the middle 80% of its filled states, over all its element's atoms, and its marks are the means around their 10% and 90% points. Its count includes its share of the bonds, so a formally empty shell has one too.", "In our tests against measurement (in arXiv:1505.05245 and arXiv:2007.11150), r²SCAN put the d states of Zn and Cd 1.6 to 3.2 eV too high.", "Energies are from the Fermi level, and states are counted down to −12 eV, or −17 for Y 4d and Zn 3d. A shell may have gaps between its marks, so its centre is a mean and needn't be a level. Weight in a distant band can pull a mark far out, and the centre too.", "Densities of states are of both spins, and are converged to about 5%, except beside narrow peaks and in dips. Those at the Fermi level are averaged over about 0.1 eV, so beside a steep edge they take in its tail.", "The rest of the states lies in shells that aren't named, such as most elements' outer s, or in no orbital, as between the atoms. Most metals' empty p shells aren't projected on, so their neighbours' counts and shares take in part of that weight.", "The d shell of Y is wide enough to take in part of the neighbours' states, so its weight in the filled states and at the Fermi level can be too high.", "These states are calculated without spin–orbit coupling, which would split Ir 5d."], "values": {"filled_shells": {"Y 4d": {"electrons_per_atom": 2.1, "centre_eV": -2.99, "lower_mark_eV": -5.9, "upper_mark_eV": -0.7}, "Ir 5d": {"electrons_per_atom": 8.0, "centre_eV": -3.08, "lower_mark_eV": -5.5, "upper_mark_eV": -0.8}, "Zn 3d": {"electrons_per_atom": 9.9, "centre_eV": -7.43, "lower_mark_eV": -7.7, "upper_mark_eV": -6.4}}, "states_at_the_fermi_level_per_eV_per_atom": 0.64, "mean_states_per_eV_per_atom_in_ranges_from_the_fermi_level": {"−1.5 to 0 eV": 0.88, "−0.3 to 0 eV": 0.56, "0 to 0.3 eV": 0.68, "0 to 1.5 eV": 0.53}, "shares_at_the_fermi_level_percent": {"Ir 5d": 58, "Y 4d": 22, "Zn 3d": 1, "the rest": 20}, "states_at_the_fermi_level_per_eV_per_atom_of_its_element": {"Y 4d": 0.55, "Ir 5d": 0.63, "Zn 3d": 0.024}}, "structure": {"cell": {"a": 5.377, "c": 24.844}, "sites": [["Y", "3a", 0, 0, 0], ["Y", "6c", 0, 0, 0.141], ["Ir", "3b", 0, 0, 0.5], ["Ir", "18h", 0.1632, 0.8368, 0.2503], ["Zn", "6c", 0, 0, 0.3353]], "relaxed_in": "r²SCAN", "starting_structure": "a calculated one from the Alexandria database"}, "ground_state": {"method": "r²SCAN", "program": "our DFT code", "energy_above_hull_meV_per_atom": 6, "magnetic_order": "none"}, "notes_on_the_results": {"notes": ["Within 1.5 eV of the Fermi level the density of states, per eV and atom and averaged over about 0.1 eV, is highest (1.30) at −0.90 eV. Within 1.5 eV of the Fermi level it is lowest (0.24) at +1.20 eV."]}, "run_times": {"this_property": ["Our DFT code, r²SCAN single point with density of states (12 atoms, 8×8×8 k-mesh, 14×14×14 k-mesh for the density of states): 34 s on 16 vCPUs (AMD EPYC)."]}}